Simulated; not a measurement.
{"formula": "SrFe2Sn2", "space_group": "Pmmn", "property": "altermagnetism and spin splitting", "method": {"name": "r²SCAN", "program": "dft", "known_error": "Its classing of a given order agreed with a second analysis for all 137 antiferromagnets in our tests, so it is as sure as the calculated order and structure."}, "notes": ["The values leave out spin–orbit coupling.", "The remaining notes are on the crystal's structure and ground state.", "r²SCAN puts the magnetic metals Cr, Fe and Co too low in energy beside many of their compounds, so one that has been made can seem unstable, most of all where that element is among its competing phases.", "r²SCAN can give a metal moments that are too large, or that the real one lacks, and can choose the wrong order."], "values": {"is_altermagnet": false, "largest_spin_moment_within_a_sphere_μB": 2.99}, "structure": {"origin_choice": 2, "cell": {"a": 4.309, "b": 11.799, "c": 4.533}, "sites": [["Sr", "2a", 0.25, 0.25, 0.2048], ["Fe", "4e", 0.25, 0.0018, 0.823], ["Sn", "4e", 0.25, 0.6206, 0.3161]], "relaxed_in": "r²SCAN", "starting_structure": "a guess, made by putting other elements into a known structure and scaling its cell"}, "ground_state": {"method": "r²SCAN", "program": "dft", "energy_above_hull_meV_per_atom": 254, "magnetic_order": "antiferromagnetic"}, "notes_on_the_results": {"notes": ["In the calculated order, spins are parallel out to 2.69 Å, and opposed in all of the Fe–Fe pairs at 3.64 Å and in none at 4.31 Å. The real crystal's pattern can be another.", "It isn't an altermagnet, since a translation takes one spin's atoms to the other's, which makes the two spins' bands the same at every k-point. None of the orders that were searched is one.", "The remaining notes are on the crystal's structure and ground state.", "The crystal's relaxation began in space group I4/mmm with 5 atoms in the primitive cell, and didn't keep that symmetry."]}}